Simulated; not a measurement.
{"formula": "Hf3TiN4", "space_group": "Pm-3m", "property": "dilute substitutional solute", "of": {"solute": "Sn"}, "method": {"name": "r²SCAN supercell, relaxed in a fixed cell and corrected for its strain", "program": "dft", "known_error": "In pure non-magnetic metals, plain r²SCAN missed 22 measured heats of solution by 0.13 eV on average and up to 0.5, 32 changes of volume by 0.6 Å³ and up to 3.8, with transition metals' the worst, and 18 bindings with a vacancy by 0.07 eV and up to 0.2, and all three heats at saturation were 0.3 to 0.7 eV too high; no compound was checked; no magnet was checked in this functional."}, "notes": ["Those differ slightly, which adds to the error of any difference between the runs, and can by itself fail a check.", "One atom of Sn took the place of one of Ti or Hf or N in an antiferromagnetic supercell of 96 atoms that repeats every 10.0 Å, and the atoms were relaxed in the fixed cell. Each of four unlike sites was calculated.", "No site between the atoms was calculated. Each relaxation kept its starting symmetry, so a lower form with less would have been missed. Zero-point motion and the entropy of vibrations are left out.", "An element's sites are numbered in the order in which the structure lists them.", "The values leave out spin–orbit coupling."], "caution": "The crystal's structure or ground state is in some doubt; see the notes after the results.", "structure": {"cell": {"a": 4.469}, "sites": [["Hf", "3c", 0, 0.5, 0.5], ["Ti", "1a", 0, 0, 0], ["N", "1b", 0.5, 0.5, 0.5], ["N", "3d", 0.5, 0, 0]], "relaxed_in": "r²SCAN", "starting_structure": "an ordered model of a disordered alloy, made by putting other elements into a structure from the Materials Project or the Crystallography Open Database and relaxing it with the learned potential PET-OMat"}, "values": {"heat_of_solution_from_its_element_eV": null, "heat_of_solution_at_saturation_eV": null, "change_of_volume_Å3_per_solute_atom": null}, "ground_state": {"method": "r²SCAN", "program": "dft", "energy_above_hull_meV_per_atom": 42, "magnetic_order": "antiferromagnetic"}, "notes_on_the_results": {"notes": ["With the Sn on N2, which might be the cheapest site, the cell gave no energy. The calculation didn't finish. So the numbers below are only as calculated, and none counts as a value.", "Its heat of solution on Ti is 4.25 eV, counted from grey Sn (space group Fd-3m). That is for the growth of the host that favours the solute most, with a chemical potential, counted from the element at 0 K, of −2.13 eV for Ti, in equilibrium with solid TiN from the Materials Project and solid Hf₁₁N₁₂ from OQMD. It would be 4.53 eV on Hf, 4.54 eV on Hf and 10.03 eV on N1, in the growth that favours each. So those differences aren't site preferences. In a growth in which the host is poorest in Ti, the Sn prefers the site of Ti to that of Hf by 0.28 eV. In a growth in which the host is poorest in Hf, the Sn prefers the site of Ti to that of Hf by 0.28 eV. In a growth in which the host is poorest in N, the Sn prefers the site of Ti to that of Hf by 0.28 eV. None of the compounds of Sn that were calculated would form first in that growth, so the heat at saturation is the same. The higher that is, the less dissolves. The host lies 42 meV per atom above its competing phases, which set the chemical potentials. Its own atoms' are on average that much higher, and one element's may be several times that, which would shift the heats. r²SCAN puts grey tin about 0.1 eV too low beside the metal, which raises a heat that is counted from it.", "Relaxing moves the nearest atoms: 6 N by 0.01 Å outwards on average. By the cell's stress and the host's bulk modulus, each atom of Sn would swell the crystal by 7.0 Å³, or 63% of a mean atom's volume. For the fixed cell's strain, 0.03 eV has been taken off its energy there. For so large a misfit, larger cells changed the heats by up to 0.2 eV in our tests. The Sn itself has next to no moment. The cell has a net moment of 0.15 μB.", "The remaining notes are on the crystal's structure and ground state.", "Only some starts reach its moments, and DFT often gives such a metal moments that the real one lacks, so this one's may not be real.", "Relaxing the crystal in its magnetic order failed or led to another order, so its structure is not its own minimum."]}, "run_times": {"this_property": ["Choice of a supercell: 2 s on 16 vCPUs (AMD EPYC).", "r²SCAN single point, 3 runs (16 atoms, 864 k-points, spin-polarised): 64 s to 2.6 min each on 16 vCPUs, summing to 4.8 min.", "r²SCAN single point, 5 runs (96 atoms, 144 k-points, spin-polarised): 6.3 to 75 min each on 32 vCPUs, summing to 2.5 h.", "r²SCAN relaxation in a fixed cell, 8 runs (96 atoms, 18 k-points, spin-polarised): from 3.2 min (5 steps) to 17 min (8 steps) on 16 vCPUs (AMD EPYC), summing to 60 min.", "r²SCAN relaxation in a fixed cell, with its SCF unconverged, 5 runs (96 atoms, 18 k-points, spin-polarised): 35 min to 4.0 h each on 16 vCPUs (AMD EPYC), summing to 8.3 h.", "r²SCAN relaxation in a fixed cell (96 atoms, 18 k-points, spin-polarised, 6 steps): 4.6 h on 32 vCPUs (Intel Xeon).", "r²SCAN relaxation in a fixed cell, out of memory, 2 runs (96 atoms, 18 k-points, spin-polarised): 6 to 7 s each on 32 vCPUs (AMD EPYC).", "Together these used 376 vCPU-hours.", "Its runs, timed or not, include those on the perfect crystal, but not any shared ones behind its elements' energies and its competing phases."]}}